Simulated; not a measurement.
{"formula": "Ba2CePtO6", "space_group": "Fm-3m", "property": "refractive index and optical absorption", "method": {"name": "r²SCAN by independent particles, moved to HSE06's gap, without excitons, local fields, phonons or spin–orbit coupling", "program": "dft", "known_error": "In our tests on 54 crystals with direct gaps over 1.2 eV, it missed the refractive index measured below the gap by 3% on average, while Abbe numbers were about a quarter too high, and absorption near the edge was often only half the measured."}, "notes": ["If p, d or f levels of Pt form a band edge, spin–orbit coupling mixes them, which can brighten a weak or forbidden transition, though not one that parity forbids. r²SCAN misplaces the f levels of Ce, so the transitions from or to them are unreliable.", "If this gap lies between the filled and the empty d levels of Pt, excitations within that shell can absorb light far below it.", "The onsets share the error of HSE06's gap. In our three tests on gaps that end in an empty f level, HSE06 without spin–orbit coupling lay 0 to 1.1 eV above the measured optical gap.", "The remaining notes are on the crystal's structure and ground state.", "In our tests on compounds of Rh, Ir, Pd, Pt or Au with oxygen or a halogen, the gap in r²SCAN was typically 30 to 50% narrower than HSE06's, which may itself be too wide.", "With spin–orbit coupling a gap in r²SCAN is usually too narrow, so it needn't be nearer the real one than the gap without."], "caution": "Some of these results are doubtful; see the notes after them.", "structure": {"cell": {"a": 8.437}, "sites": [["Ba", "8c", 0.25, 0.25, 0.25], ["Ce", "4a", 0, 0, 0], ["Pt", "4b", 0.5, 0.5, 0.5], ["O", "24e", 0.2615, 0, 0]], "relaxed_in": "r²SCAN", "starting_structure": "a measured one from the Crystallography Open Database"}, "values": {"refractive_index_at_long_wavelengths": 2.28, "electronic_permittivity": 5.19, "refractive_index_at_589_nm": 2.38, "abbe_number": 15, "onset_of_direct_absorption_at_1_per_μm_eV": 3.45, "onset_above_band_gap_eV": 0.29, "onset_of_direct_absorption_at_10_per_μm_eV": 3.51, "direct_absorption_at_589_nm_per_μm": 0, "efficiency_of_an_ideal_solar_cell_0.5_μm_thick_by_direct_absorption_percent": 1.9}, "ground_state": {"method": "r²SCAN", "program": "dft", "energy_above_hull_meV_per_atom": 0, "magnetic_order": "none"}, "notes_on_the_results": {"notes": ["Every transition is moved up by 1.60 eV, which makes the least direct gap 3.23 eV, as in HSE06. The band gap in HSE06 is 3.16 eV, and without phonons nothing is absorbed between the two.", "The transition across r²SCAN's least direct gap, at X, is weak: its Kane energy 2|p|²/m is 0.02 eV, as a mean over polarisations. That is summed over the 2 transitions within about 0.03 eV of the lowest. The first transition at that point whose mean Kane energy is 1 eV or more lies 2.56 eV higher.", "Up to 10 eV, the mean ε₂, smoothed, has 6 peaks, of which the lowest in energy and the most prominent are 3.8 at 3.7 eV, 6.0 at 6.4 eV, 5.9 at 7.4 eV and 5.9 at 9.0 eV.", "Sunlight (AM1.5G) offers 1.2 mA/cm² above the band gap of 3.16 eV, of which a film 500 nm thick on a mirror, with no reflection at its front, absorbs 0.7 by direct transitions. With only the radiative loss of a perfect absorber with that gap, a film's efficiency would be 1.9%.", "Spin–orbit coupling, which is left out, narrows the least direct gap by 0.24 eV, and may move the onsets by as much."]}, "run_times": {"this_property": ["HSE06 single point with band energies (10 atoms, 4×4×4 k-mesh, bands at 1 k-point): 27 s on 16 vCPUs (AMD EPYC).", "r²SCAN single point with independent-particle optics, 2 runs (10 atoms, 5×5×5 k-mesh): 10 s (1 k-point for the optics, 43 empty bands) and 55 s (59 empty bands) on 4 vCPUs (AMD EPYC).", "Together these used 12 vCPU-minutes."]}}